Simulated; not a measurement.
{"formula": "Pd15CuBi4", "space_group": "P4/mmm", "property": "Bader charges", "method": {"name": "r²SCAN, with Bader's analysis of the density", "program": "our DFT code", "known_error": "In our tests on over 100 crystals, our DFT code's and VASP's mean charges of an element differed by 0.01 e in the median, and by about 0.3 e at most, in perchlorates, where our DFT code's match a calculation with all the electrons."}, "notes": ["Sites are numbered by element in the order of the structure's list, and are given only where an element's atoms differ by 0.05 e or more.", "A Bader charge is not an oxidation state: in a salt it's usually smaller, and in an alloy it also counts how the atoms share the space.", "Our own script averages the atoms' charges, and gives any maximum of the density on a bond between two like atoms of a non-metal or metalloid to those atoms.", "Electrons between the atoms, as in an electride, count as an atom's unless the density has a maximum there.", "The values leave out spin–orbit coupling."], "structure": {"cell": {"a": 4.074, "c": 20.04}, "sites": [["Pd", "1a", 0, 0, 0], ["Pd", "2e", 0, 0.5, 0.5], ["Pd", "2g", 0, 0, 0.197], ["Pd", "2g", 0, 0, 0.399], ["Pd", "4i", 0, 0.5, 0.0892], ["Pd", "4i", 0, 0.5, 0.2955], ["Cu", "1c", 0.5, 0.5, 0], ["Bi", "2h", 0.5, 0.5, 0.1838], ["Bi", "2h", 0.5, 0.5, 0.3952]], "relaxed_in": "r²SCAN", "starting_structure": "a calculated one from the Alexandria database"}, "values": {"mean_charges_e": {"Pd": -0.2, "Cu": 0.26, "Bi": 0.69}, "charges_of_unlike_sites_e": {"Pd1": -0.11, "Pd2": -0.21, "Pd3": -0.23, "Pd4": -0.22, "Pd5": -0.19, "Pd6": -0.2}, "mean_basin_volumes_Å3": {"Pd": 16.4, "Cu": 11.8, "Bi": 18.6}}, "ground_state": {"method": "r²SCAN", "program": "our DFT code", "energy_above_hull_meV_per_atom": 12, "magnetic_order": "none"}, "run_times": {"this_property": ["Our DFT code, r²SCAN single point with Bader charges (20 atoms, 676 k-points): 23 s on 16 vCPUs (AMD EPYC)."]}}